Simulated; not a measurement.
{"formula": "TiNbPt2", "space_group": "P4/mmm", "property": "optical response and colour of a metal", "method": {"name": "r²SCAN", "program": "dft", "known_error": "In our tests on 21 metals, its reflectance near 633 nm missed the measured one by 4 percentage points in the median, but by 19 to 28 in copper, TiN and AuAl₂, and in an earlier test by 38 in VN."}, "notes": ["The spectrum is that of independent particles, without local fields or spin–orbit coupling. The free electrons' damping isn't calculated, but taken as 0.1 eV. The transitions between bands are smeared by 0.1 eV, and their lifetimes, which would smooth peaks and dips, are left out.", "A reflectance is a flat surface's at normal incidence, and the colour is that of its mirror reflection in daylight. They and ε are means over polarisations. The film is free-standing and has that mean ε, and the sunlight is AM1.5G. The sphere is far smaller than the wavelength, and a value for a range is a mean over photon energy.", "These are the figures of the magnetic order that is given, and can change much with that order. The plasma energy and colour can be far off if the moments are false.", "The lowest plasmon is taken as the first energy at which ε₁ rises through zero with an ε₂ under 2, or under 5 if that zero is sharp. The strongest peak of energy loss can lie far higher. Over 8 eV ε₁ often grazes zero, so the plasmon can be many eV wide, and another zero could have counted. Its energy hasn't been tested against measurement.", "The remaining notes are on the crystal's structure and ground state.", "r²SCAN can give a metal moments that are too large, or that the real one lacks, and can choose the wrong order."], "caution": "The crystal's structure or ground state is in some doubt; see the notes after the results.", "values": {"unscreened_plasma_energy_of_free_electrons_eV": 6.02, "least_unscreened_plasma_energy_over_polarisations_eV": 5.97, "polarisation_of_plasmon_and_onset": "none, as they are those of the mean ε", "lowest_plasmon_eV": 13.06, "interband_onset_eV": null, "reflectance_percent": {"450 nm": 53, "550 nm": 59, "633 nm": 64, "650 nm": 64}, "permittivity_at_633_nm": {"ε1": -9.6, "ε2": 28}, "interband_ε2": {"0.5 eV": 19, "0.75 eV": 21, "1 eV": 29, "1.25 eV": 37, "1.5 eV": 43, "2 eV": 26, "3 eV": 17, "5 eV": 13}, "plasmonic_quality_−ε1/ε2_at_633_nm": 0.34, "colour_CIELAB": {"L*": 82, "a*": 1, "b*": 6, "C*": 6}, "sunlight_absorbed_by_an_opaque_piece_percent": 37, "daylight_through_a_10_nm_film_percent": 19, "width_of_hyperbolic_range_eV": 0.0, "absorption_of_a_small_sphere_in_water_um2_per_um3": {"400 to 700 nm": 13, "700 to 1350 nm": 4.0}, "mean_interband_ε2_from_800_to_2500_nm": 30}, "structure": {"cell": {"a": 2.805, "c": 8.009}, "sites": [["Ti", "1a", 0, 0, 0], ["Nb", "1b", 0, 0, 0.5], ["Pt", "2h", 0.5, 0.5, 0.2433]], "relaxed_in": "r²SCAN", "starting_structure": "a calculated one from the Alexandria database"}, "ground_state": {"method": "r²SCAN", "program": "dft", "energy_above_hull_meV_per_atom": 13, "magnetic_order": "ferromagnetic", "kind_of_order_is_decided_in_this_method": false}, "notes_on_the_results": {"notes": ["The free electrons' plasma energy is 6.02 eV (6.1 across c and 6.0 along c). The mean ε₁ first rises through zero at 0.96 eV, but with an ε₂ of 32 that is too damped to count as a plasmon. The lowest zero that is sharp, or has little loss, is the plasmon at 13.06 eV.", "Up to 8 eV, the mean ε₂ of the transitions between bands has a local peak of 44 at 1.6 eV. It is already over 1 at 0.3 eV, the lowest energy that is looked at, so no onset is given. A clear window, in which it stays under 1 just above the plasmon, is looked for only where the plasmon lies under 5 eV.", "At 633 nm, by axis, ε is −14 + 34i across c and −0.13 + 17i along c. Depending on the polarisation, it reflects 70% across c and 51% along c, a contrast of 19 points.", "The absorption of a small sphere of it in water has no strong, clear peak between 0.5 and 5 eV, but rises to 43 μm² per μm³ by 5 eV. The sphere's plasmon needs ε₁ near −3.5 and a small ε₂.", "From 1.98 eV to 4.97 eV, ε₁ is negative for one polarisation and positive for another, and that is the widest of several such stretches. But to count as hyperbolic it has to be larger in size than ε₂ in both, and no such range is 0.05 eV wide. Within that stretch it comes nearest at 4.60 eV, where ε is −4.9 + 12i across c and 6.5 + 15i along c.", "The remaining notes are on the crystal's structure and ground state.", "The magnetic order is undecided, since the lowest states are too close to rank with confidence."]}, "run_times": {"this_property": ["r²SCAN single point with independent-particle optics (4 atoms, 3,456 k-points, 72 bands, k·p interpolation between the k-points, spin-polarised): 2.5 min on 4 vCPUs (AMD EPYC)."]}}